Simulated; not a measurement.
{"formula": "Ba2YTiO6", "space_group": "Fm-3m", "property": "magnetic ordering temperature, exchange couplings and magnons", "method": {"name": "r²SCAN linear response, with a classical Monte Carlo", "program": "The DFT code and UppASD 6.0.2"}, "notes": ["These values belong to the calculated collinear order, which may well not be the real one, and another order would have others.", "The spins are turned slightly, with all the electrons free to relax, and the energy is mapped on E = −Σ J e·e over pairs of unit vectors, so a positive J favours parallel spins.", "The Curie–Weiss temperature is much rougher than an ordering temperature, and can have the wrong sign where couplings compete.", "A coupling's neighbours are the number of such pairs that an atom of its first site has, on average.", "The remaining notes are on the crystal's structure and ground state.", "r²SCAN can give a metal moments that are too large, or that the real one lacks, and can choose the wrong order."], "caution": "Some of these results are doubtful; see the notes after them.", "values": {"curie_temperature_K": 121, "mean_field_temperature_K": 164, "curie_weiss_temperature_K": 164, "model_keeps_the_order": true, "magnon_bandwidth_meV": 815, "spin_wave_stiffness_meV_Å2": 700, "exchange_stiffness_pJ_per_m": 1.9, "mean_spins_with_what_they_induce_μB": {"O": 0.17}, "chief_couplings": [{"pair": "O–O", "distance_Å": 2.78, "neighbours": 4, "J_meV": 5.15}, {"pair": "O–O", "distance_Å": 3.15, "neighbours": 4, "J_meV": 3.39}, {"pair": "O–O", "distance_Å": 3.93, "neighbours": 1, "J_meV": 3.12}, {"pair": "O–O", "distance_Å": 4.2, "neighbours": 4, "J_meV": 2.21}, {"pair": "O–O", "distance_Å": 5.14, "neighbours": 16, "J_meV": -1.01}, {"pair": "O–O", "distance_Å": 5.93, "neighbours": 8, "J_meV": 1.39}, {"pair": "O–O", "distance_Å": 5.93, "neighbours": 4, "J_meV": 0.22}]}, "structure": {"cell": {"a": 8.39}, "sites": [["Ba", "8c", 0.25, 0.25, 0.25], ["Y", "4a", 0, 0, 0], ["Ti", "4b", 0.5, 0.5, 0.5], ["O", "24e", 0.2659, 0, 0]], "relaxed_in": "r²SCAN", "starting_structure": "a calculated one from the Alexandria database"}, "ground_state": {"method": "r²SCAN", "program": "dft", "energy_above_hull_meV_per_atom": 74, "magnetic_order": "ferromagnetic"}, "notes_on_the_results": {"notes": ["No d or f shell in it has a moment of over 0.25 μB, so the model takes the atoms with the largest moments for its spins. Such moments needn't act as rigid spins, so its temperatures may be far off.", "An oxide or a halide without a gap is often a false metal, whose couplings can be far from the real crystal's.", "In this calculation it is a metal.", "All of one atom's couplings add up to: O +42.5 meV. The model fades them out between 12 and 24 Å, and each sum is of the faded ones, though the chief couplings are given whole.", "In the model this order is stable against every small turn, so no spiral, canting or other order lies lower.", "Moments this small change their size as they turn, which the model leaves out, so the temperatures may be wrong by a factor of two or more. Couplings that oppose this order cancel 36% of those that favour it. The Monte Carlo's figure is sensitive to errors in that share.", "The magnons are from linear spin-wave theory without anisotropy. The higher magnons would be broadened by the electrons' spin flips. The model holds these small moments at a fixed size, so its magnons may be far off.", "The response is on a k-mesh of 729 points, with a smearing of 0.1 eV.", "A metal's distant couplings converge slowly. In our test on 142 metals of up to 16 atoms, by the force theorem, a k-mesh 1.5 times as fine, with the couplings faded out by 36 Å, changed the mean-field temperature by a median 1%. It changed those stiffnesses and magnon speeds that we would give as values by a median 3%, and one in ten by over 14%, and it reversed the order's stability against small turns in 9 of the metals.", "The remaining notes are on the crystal's structure and ground state.", "The crystal's carriers and moments are those of holes in its anions' p bands. A functional without exact exchange spreads such holes too far, and so can a hybrid on the same symmetric structure. A real crystal would probably trap them, on single anions or in bonds between two, and not be a magnetic metal."]}, "run_times": {"this_property": ["r²SCAN single point (10 atoms, 5×5×5 k-mesh, spin-polarised, light settings): 6 s on 4 vCPUs (AMD EPYC).", "r²SCAN single point with exchange couplings (10 atoms, 9×9×9 k-mesh, spin-polarised): 15 min on 4 vCPUs (Intel Xeon).", "UppASD, classical Heisenberg Monte Carlo temperature scan with the model's ground state and spin waves (6 spins and 6,966 couplings per cell, supercells of some thousands of spins): 5.9 min on 4 vCPUs (AMD EPYC).", "Together these used 85 vCPU-minutes."]}}